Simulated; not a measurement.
{"title": "First ligand exchange, on α-cristobalite SiO₂(101) with 4.9 single silanols per nm²: [Cu(iPr-amd)]₂ binds at O–H and loses iPr-amd as HiPr-amd", "sort": "first ligand exchange", "process": "Steps of this sort occur in a precursor's half-cycle of atomic layer deposition. These molecules and this surface are one of many combinations that were calculated for comparison, and need not be a working process.", "equation": "O–H* + [Cu(iPr-amd)]₂ → O–Cu₂(iPr-amd)* + HiPr-amd", "notation": "A star marks what is bound to the surface. iPr-amd is N,N'-diisopropylacetamidinato.", "surface": "α-cristobalite SiO₂(101) with 4.9 single silanols per nm²", "molecules": ["[Cu(iPr-amd)]₂, (N,N'-diisopropylacetamidinato)copper dimer", "HiPr-amd, N,N'-diisopropylacetamidine"], "series": [{"series": "on several surfaces: [Cu(iPr-amd)]₂ binds at X–H and loses iPr-amd as HiPr-amd", "what_changes": "the surface", "here": "α-cristobalite SiO₂(101) with 4.9 single silanols per nm²"}], "method": {"slab": "The slab was cut from the bulk crystal, with two sheets of tetrahedra. Its lowest layers are held at the bulk's places, and their cut bonds are capped with H. Its top was annealed with the learned potential PET-MAD-S 1.6, and r²SCAN+rVV10 then chose among several forms. The cell has r²SCAN+rVV10's own lattice constants. For this record DFT relaxed all but the 40 held atoms of the slab's 112 (Si₃₂H₁₆O₆₄), in a periodic cell of 12.86 by 12.86 Å at 99° (1.63 nm²) that is 27.5 Å high. Any DFT that went into making the slab beforehand, as for its lattice constants, was done in our DFT code, another plane-wave PAW code.", "dft": "Plane-wave PAW DFT in VASP 6.6.1, with a cutoff of 500 eV, the Γ point alone, Gaussian smearing of 0.01 eV and a dipole correction. Each gas is one molecule in a box, at the same cutoff. The PAW datasets are VASP's C_GW_new, Cu_GW, H_GW, N_GW_new, O_GW_new and Si, whose projectors are applied in real space on slabs. Structures were converged on r²SCAN+rVV10's own forces, to 0.03 eV/Å unless a doubt says otherwise, by our optimiser, in which a learned potential only chooses the next point. Each energy is then a single point from a fresh start, with its total moment held at a whole number. Where a closed shell on a slab had orbitals that polarise easily, or a narrow gap, a start with opposed moments was tried too, and a triplet if that won, if the gap was narrow or, in r²SCAN+rVV10, if one atom had filled and empty levels close together. A molecule with a small gap was tried at other total moments. Other methods began from r²SCAN+rVV10's moments, and on a slab kept an open shell's total. The lowest state is given, and that search can miss a lower one. The values in HSE06-D3(BJ), rev-vdW-DF2 and RPBE are such single points on r²SCAN+rVV10's structures, and not those methods' own minima or saddles. RPBE has no dispersion term, so can put a state that dispersion binds, as it does a large adsorbed molecule, far too high. Short launches in RPBE start each run, seed its spins, and print the charges of r²SCAN+rVV10's orbitals, which they then hold still. Their energies and forces, of which VASP can warn, aren't used.", "search": "Paths were searched with the potential PET-MAD (PET-MAD-S 1.6, learned from r²SCAN without spin), with D3(BJ) added. From 16 choices of reacting atoms it relaxed 253 poses with the bonds half made, tried to climb from 34 of them to saddles, and drove the bonds from 20 other starts, and found 45 paths, repeats included. The choices were of these sorts: at an OH bonded to one Si, with that group's own hydrogen; at an OH bonded to one Si, with the proton of a neighbour, an OH bonded to one Si; at an OH bonded to one Si, with that group's own hydrogen, from a start that also touches an OH bonded to one Si. A second learned potential made 171 further searches for saddles and relaxed 200 poses of the adsorbed gas. 9 of the lowest paths were then tried in DFT. The record gives one that runs downhill from the gas if there is one, and otherwise the lowest, preferring those without side reactions. Each saddle has a negative curvature in DFT, and was followed down on both sides. A lower path, or another reaction altogether, may exist. Any barrier between the gas and the path's start wasn't searched for in DFT.", "clusters": "A value “on a cluster” is the slab's in HSE06-D3(BJ), plus the named method's less HSE06-D3(BJ)'s on C16H42Cu2N4O2Si2, which is cut from each structure around the reacting atoms, with H on its 6 cut bonds. A gas is its own cluster. Those runs are PySCF's, all-electron and scalar-relativistic (X2C), with density fitting and no counterpoise correction. The functionals are in x2c-TZVPPall with added diffuse functions, and the VV10 and rVV10 terms are evaluated on densities that were converged without them. Whatever the cluster leaves out, such as most of a molecule's binding by dispersion, stays the hybrid's. In six other cases, ωB97M-V's values on a cluster lay a mean 0.07 eV (6%) from its values on the whole slab in our DFT code, mostly binding more, and 0.19 eV (25%) for one adsorption.", "zero_point_terms": "They are harmonic, from the vibrations of 17 atoms at and around the reacting bonds, with all the others held. Each is for r²SCAN+rVV10's own states, and needn't suit a method whose value is between others. None is given for a value whose free molecule isn't wholly among those atoms. DFT's are from central differences of 0.03 Å, which soften the turning of an X–H, so that a free H₂'s or HF's reads up to about 200i cm⁻¹. "}, "known_errors": ["This sort of step missed our check against measurements. Against 4 measured apparent activation energies, of silanes with silica's OH and of water with Al–CH₃, with zero-point terms added, r²SCAN+rVV10 was off by 0.27 eV on average (31% of their mean size), and too low in 2. On the same structures the error was 0.26 eV (30%) in HSE06-D3(BJ), 0.28 eV (33%) in rev-vdW-DF2, 0.48 eV (56%) in RPBE. Of 5 differences over 0.3 eV between those cases, r²SCAN+rVV10 had the right sign in 3, and was off by 0.45 eV (55%) on average. One reference was measured in supercritical CO₂, and one is our slope through two measured rates. No barrier of a metal precursor, or on a nitride, was checked. As a rough test of energies, one molecule's ligand exchanges in r²SCAN+rVV10 released this share of a whole cycle's measured heat, which includes the film's condensation: 72% for Al₂O₃. These checks, and any counts of repeated searches, are from calculations in our DFT code, another code. On our DFT code's structures for 81 cases, VASP's barriers and energies differed from that code's by a mean 0.016 eV in r²SCAN+rVV10 (1.4% of their mean size), by 0.009 eV or less in HSE06-D3(BJ) and RPBE (under 1%), and by 0.031 eV in rev-vdW-DF2 (3%). In the 38 quickest of 64 cases that were repeated whole, r²SCAN+rVV10's values differed by a median 0.013 eV (1%). But three of those searches ended with another path or site, and had values up to fourfold, or 1.5 eV, apart.", "In 97 random steps of this kind, searched with one potential, a second search with twice the tries found a path more than 0.1 eV lower, or one with no barrier, in 16, where barriers averaged 0.9 eV. Three slower ones hadn't ended, and neither search can find a mechanism that wasn't among its routes.", "In our DFT code, a finer k-mesh moved barriers and reaction energies by under 0.01 eV on average (under 1%), and by 0.17 eV at most.", "Energies are electronic ones, extrapolated to no smearing, with no zero-point, thermal or entropy terms and no spin–orbit coupling. They hold for this slab and coverage, and the slab's size wasn't varied for this case."], "reacting_bonds": {"site_and_mechanism": "at an OH bonded to one Si, with the proton of a neighbour, an OH bonded to one Si", "bonds_to_form": ["H101–N117", "Cu113–O105"], "bonds_to_break": ["O97–H101"], "pairs_that_the_search_drew_together": ["H109–O97"], "bonds_free_to_break_or_stay": ["Cu113–N117", "Cu141–N117", "Cu113–N120", "O105–H109"]}, "outcome": "One saddle was found on the path. The path's largest rise is from the path's start to the products apart.", "values": [{"quantity": "barrier", "definition": "The energy of the saddle less that of the path's start.", "eV": {"r²SCAN+rVV10": 0.48, "HSE06-D3(BJ)": 0.55, "rev-vdW-DF2": 0.45, "RPBE": 0.76, "ωB97M-V on a cluster": null}, "agreement": "The slab's 3 methods with dispersion span 0.10 eV, or 21% of r²SCAN+rVV10's value.", "zero_point_term_to_add_eV": {"r²SCAN+rVV10": -0.1}}, {"quantity": "saddle's energy from the gas", "definition": "The energy of the saddle less that of the reactants apart. It's negative where the saddle lies below the gas's level.", "eV": {"r²SCAN+rVV10": -1.2, "HSE06-D3(BJ)": -1.24, "rev-vdW-DF2": -1.09, "RPBE": 1.22, "ωB97M-V on a cluster": null}, "agreement": "The slab's 3 methods with dispersion agree on the sign, and span 0.15 eV, or 12% of r²SCAN+rVV10's value. RPBE, without dispersion, has the opposite sign to r²SCAN+rVV10."}, {"quantity": "reverse barrier", "definition": "The energy of the saddle less that of the path's end.", "eV": {"r²SCAN+rVV10": 0.06, "HSE06-D3(BJ)": 0.05, "rev-vdW-DF2": 0.04, "RPBE": 0.14, "ωB97M-V on a cluster": null}, "agreement": "The slab's 3 methods with dispersion span 0.02 eV.", "zero_point_term_to_add_eV": {"r²SCAN+rVV10": -0.12}}, {"quantity": "largest rise", "definition": "Each method's own largest rise from one state to a later one, between the reactants and the products, among the states that it calculated. In r²SCAN+rVV10 it's from the path's start to the products apart.", "eV": {"r²SCAN+rVV10": 1.75, "HSE06-D3(BJ)": 1.7, "rev-vdW-DF2": 1.69, "RPBE": 1.22, "ωB97M-V on a cluster": null}, "agreement": "The slab's 3 methods with dispersion span 0.06 eV, or 3% of r²SCAN+rVV10's value."}, {"quantity": "adsorption energy", "definition": "The energy of the path's start less that of the reactants apart. It's negative where the gas binds, before it reacts. Only places near the reacting sites were searched.", "eV": {"r²SCAN+rVV10": -1.68, "HSE06-D3(BJ)": -1.79, "rev-vdW-DF2": -1.54, "RPBE": 0.46, "ωB97M-V on a cluster": null}, "agreement": "The slab's 3 methods with dispersion agree on the sign, and span 0.25 eV, or 15% of r²SCAN+rVV10's value. RPBE, without dispersion, has the opposite sign to r²SCAN+rVV10."}, {"quantity": "reaction energy", "definition": "The energy of the products apart less that of the reactants apart. It's negative where the step releases energy. The surface after was relaxed from this path's end, and may not be in its lowest form.", "eV": {"r²SCAN+rVV10": 0.07, "HSE06-D3(BJ)": -0.09, "rev-vdW-DF2": 0.14, "RPBE": 0.58, "ωB97M-V on a cluster": -0.15}, "agreement": "The slab's 3 methods with dispersion disagree on the sign, and span 0.23 eV. RPBE, without dispersion, has the same sign as r²SCAN+rVV10. ωB97M-V on a cluster has the opposite sign to r²SCAN+rVV10."}, {"quantity": "reaction energy to the lowest product found", "definition": "The same equation's energy, to the lowest product of a separate search over sites and conformers, which a learned potential proposed and DFT relaxed. No path to that product was calculated. This case's series take this value. Its route or site, before it relaxed: at an OH bonded to one Si, with that group's own hydrogen. In it O98 is bonded to Si74 and Cu113; Cu113 is bonded to O98, N145 and Cu141; Cu141 is bonded to N148, O106 and Cu113. It's the lower of the two in r²SCAN+rVV10, but in RPBE the product of the plain reaction energy lies lower.", "eV": {"r²SCAN+rVV10": -0.03, "HSE06-D3(BJ)": -0.19, "rev-vdW-DF2": 0.07, "RPBE": 0.67}, "agreement": "The slab's 3 methods with dispersion disagree on the sign, and span 0.26 eV."}, {"quantity": "reaction energy before anything leaves", "definition": "The energy of the path's end less that of the reactants apart.", "eV": {"r²SCAN+rVV10": -1.26, "HSE06-D3(BJ)": -1.3, "rev-vdW-DF2": -1.14, "RPBE": 1.08, "ωB97M-V on a cluster": null}, "agreement": "The slab's 3 methods with dispersion agree on the sign, and span 0.16 eV, or 13% of r²SCAN+rVV10's value. RPBE, without dispersion, has the opposite sign to r²SCAN+rVV10."}, {"quantity": "desorption energy of what leaves", "definition": "The energy of the products apart less that of the path's end. It includes the surface's relaxation afterwards, and no barrier to it was searched for.", "eV": {"r²SCAN+rVV10": 1.32, "HSE06-D3(BJ)": 1.2, "rev-vdW-DF2": 1.28, "RPBE": -0.5, "ωB97M-V on a cluster": null}, "agreement": "The slab's 3 methods with dispersion agree on the sign, and span 0.12 eV, or 9% of r²SCAN+rVV10's value. RPBE, without dispersion, has the opposite sign to r²SCAN+rVV10."}], "rate_constants": {"about": "log₁₀ of rates in s⁻¹ over one saddle at one site, by harmonic transition-state theory. Each takes its method's energies, and r²SCAN+rVV10's quantum vibrations of the atoms that the zero-point terms cover, with those under 50 cm⁻¹ raised to that. The spread is that of the methods with dispersion. It isn't the whole error, since tunnelling, other paths, anharmonic motion and the other atoms' entropy are left out. None is given where a barrier is too low for the theory, or from a molecule that the method binds by under 3kT. They haven't been checked against measurements, and aren't rates of growth or etching.", "tables": [{"of": "From the path's start over the saddle. The molecule can desorb instead, so this doesn't rank gases by how readily they react. The products lie above this saddle, so the whole step can be far slower.", "rates": [{"celsius": 100, "log10_per_second": {"r²SCAN+rVV10": 7.3, "HSE06-D3(BJ)": 6.4, "rev-vdW-DF2": 7.7, "RPBE": null}, "spread_in_decades": 1.3}, {"celsius": 200, "log10_per_second": {"r²SCAN+rVV10": 8.3, "HSE06-D3(BJ)": 7.7, "rev-vdW-DF2": 8.7, "RPBE": null}, "spread_in_decades": 1.0}, {"celsius": 300, "log10_per_second": {"r²SCAN+rVV10": 9.0, "HSE06-D3(BJ)": 8.5, "rev-vdW-DF2": 9.3, "RPBE": null}, "spread_in_decades": 0.8}, {"celsius": 400, "log10_per_second": {"r²SCAN+rVV10": 9.5, "HSE06-D3(BJ)": 9.0, "rev-vdW-DF2": 9.8, "RPBE": null}, "spread_in_decades": 0.8}]}]}, "notes": ["ωB97M-V on a cluster gave no energy for the path's start, the saddle and the path's end. Its cluster's calculation crashed, or ran out of time or memory.", "HSE06-D3(BJ)'s exact exchange is on VASP's coarser grid (PRECFOCK = Fast). "], "states": {"about": "All of these are r²SCAN+rVV10's, unless a key names another method. An atom's number is its place in the cell, and a bonded neighbour is any atom within about 1.3 times the sum of the covalent radii, which at a saddle can be a mere contact. Energies count from the surface before the step, with any arriving gas far away. An imaginary wavenumber is from DFT's curvature along a direction that the optimiser's model gave, so its size is roughly a lower limit. Stiff vibrations are the harmonic ones above 1300 cm⁻¹, of the atoms around the reacting bonds alone. A slab's gap and edges are those of the whole thin slab at its k-points, surface states and underside included, so they aren't the material's own. Where a molecule has no bound empty level, its LUMO is a state of its box. The dipole is the whole cell's, and is positive where its positive end is on top. Bader's charges are from VASP's smooth valence density, in basins that critic2 found, and in tests lay up to 0.23 e from those of our DFT code (about 6% of Si's, and 10% of H's). ", "in_order": [{"state": "the surface before the step", "is": "a minimum", "lengths_Å": {"O97–H101": 0.97, "H109–O97": 2.54, "O105–H109": 0.96}, "stiff_vibrations_per_cm": [3697, 3773], "bonded_neighbours_Å": {"O97": "H101 0.97, Si73 1.63", "H101": "O97 0.97", "O105": "H109 0.96, Si81 1.63", "H109": "O105 0.96"}, "bader_charges_e": {"O97": -1.53, "H101": 0.72, "O105": -1.49, "H109": 0.69}, "gap_eV": {"r²SCAN+rVV10": 6.71, "HSE06-D3(BJ)": 7.75}, "band_edges_from_the_vacuum_eV": {"r²SCAN+rVV10": {"highest_filled": -8.31, "lowest_empty": -1.6}, "HSE06-D3(BJ)": {"highest_filled": -9.2, "lowest_empty": -1.45}}, "dipole_e_Å": -0.1}, {"state": "the arriving gas", "is": "a molecule of Cu₂C₁₆H₃₄N₄", "lengths_Å": {"Cu113–N117": 3.0, "Cu141–N117": 1.86, "Cu113–N120": 1.86}, "stiff_vibrations_per_cm": [1325, 1343, 1433, 1506, 3014, 3019], "bonded_neighbours_Å": {"Cu113": "N120 1.86, N145 1.86, Cu141 2.39", "N117": "C118 1.33, C115 1.46, Cu141 1.86", "N120": "C118 1.33, C121 1.46, Cu113 1.86", "Cu141": "N117 1.86, N148 1.86, Cu113 2.39"}, "bader_charges_e": {"Cu113": 0.51, "N117": -1.28, "N120": -1.28, "Cu141": 0.51}, "homo_lumo_gap_eV": {"r²SCAN+rVV10": 2.94, "HSE06-D3(BJ)": 3.94}}, {"state": "the path's start", "is": "a minimum", "energy_eV": -1.68, "lengths_Å": {"H101–N117": 1.81, "Cu113–O105": 2.86, "O97–H101": 0.99, "H109–O97": 2.15, "Cu113–N117": 3.01, "Cu141–N117": 1.9, "Cu113–N120": 1.87, "O105–H109": 0.97}, "stiff_vibrations_per_cm": [1321, 1349, 1388, 1511, 3042, 3053, 3129, 3646], "bonded_neighbours_Å": {"O97": "H101 0.99, Si73 1.62", "H101": "O97 0.99", "O105": "H109 0.97, Si81 1.62", "H109": "O105 0.97", "Cu113": "N145 1.87, N120 1.87, Cu141 2.39", "N117": "C118 1.36, C115 1.48, Cu141 1.90", "N120": "C118 1.32, C121 1.47, Cu113 1.87", "Cu141": "N148 1.89, N117 1.90, Cu113 2.39"}, "bader_charges_e": {"O97": -1.51, "H101": 0.67, "O105": -1.52, "H109": 0.71, "Cu113": 0.55, "N117": -1.27, "N120": -1.27, "Cu141": 0.52, "sum over the atoms from the gas": 0.14}, "gap_eV": {"r²SCAN+rVV10": 2.88, "HSE06-D3(BJ)": 3.92}, "dipole_e_Å": 0.49}, {"state": "the saddle", "is": "a saddle", "energy_eV": -1.2, "lengths_Å": {"H101–N117": 1.07, "Cu113–O105": 2.09, "O97–H101": 1.58, "H109–O97": 1.19, "Cu113–N117": 3.04, "Cu141–N117": 1.94, "Cu113–N120": 1.94, "O105–H109": 1.27}, "angles_deg": {"O97–H101–N117": 164, "Cu113–N117–H101": 81, "Cu141–N117–H101": 96, "N117–Cu113–O105": 92, "N120–Cu113–O105": 98, "H109–O105–Cu113": 101}, "imaginary_wavenumber_per_cm": 677, "bonded_neighbours_Å": {"O97": "H109 1.19, Si73 1.60", "H101": "N117 1.07", "O105": "Si81 1.60, Cu113 2.09", "H109": "O97 1.19", "Cu113": "N145 1.92, N120 1.94, O105 2.09, Cu141 2.41", "N117": "H101 1.07, C118 1.44, C115 1.50, Cu141 1.94", "N120": "C118 1.29, C121 1.48, Cu113 1.94", "Cu141": "N148 1.87, N117 1.94, Cu113 2.41"}, "bader_charges_e": {"O97": -1.51, "H101": 0.56, "O105": -1.5, "H109": 0.67, "Cu113": 0.66, "N117": -1.22, "N120": -1.25, "Cu141": 0.51}, "gap_eV": {"r²SCAN+rVV10": 2.53, "HSE06-D3(BJ)": 3.7}, "dipole_e_Å": 1.0}, {"state": "the path's end", "is": "a minimum", "energy_eV": -1.26, "lengths_Å": {"H101–N117": 1.05, "Cu113–O105": 2.01, "O97–H101": 1.67, "H109–O97": 1.02, "Cu113–N117": 3.06, "Cu141–N117": 1.94, "Cu113–N120": 1.95, "O105–H109": 1.64}, "bonded_neighbours_Å": {"O97": "H109 1.02, Si73 1.62", "H101": "N117 1.05", "O105": "Si81 1.58, Cu113 2.01", "H109": "O97 1.02", "Cu113": "N145 1.93, N120 1.95, O105 2.01, Cu141 2.42", "N117": "H101 1.05, C118 1.45, C115 1.50, Cu141 1.94", "N120": "C118 1.29, C121 1.48, Cu113 1.95", "Cu141": "N148 1.86, N117 1.94, Cu113 2.42"}, "bader_charges_e": {"O97": -1.53, "H101": 0.55, "O105": -1.51, "H109": 0.71, "Cu113": 0.67, "N117": -1.21, "N120": -1.24, "Cu141": 0.51}, "gap_eV": {"r²SCAN+rVV10": 2.38, "HSE06-D3(BJ)": 3.55}, "dipole_e_Å": 0.99}, {"state": "the surface after the step", "is": "a minimum", "lengths_Å": {"Cu113–O105": 1.82, "H109–O97": 1.0, "O105–H109": 1.83}, "stiff_vibrations_per_cm": [3073], "bonded_neighbours_Å": {"O97": "H109 1.00, Si73 1.66, Cu141 1.89", "O105": "Si81 1.59, Cu113 1.82", "H109": "O97 1.00", "Cu113": "O105 1.82, N145 1.86, Cu141 2.51", "Cu141": "N148 1.84, O97 1.89, Cu113 2.51"}, "bader_charges_e": {"O97": -1.49, "O105": -1.47, "H109": 0.73, "Cu113": 0.57, "Cu141": 0.57}, "gap_eV": {"r²SCAN+rVV10": 3.43, "HSE06-D3(BJ)": 4.44}, "band_edges_from_the_vacuum_eV": {"r²SCAN+rVV10": {"highest_filled": -4.38, "lowest_empty": -0.95}, "HSE06-D3(BJ)": {"highest_filled": -5.19, "lowest_empty": -0.75}}, "dipole_e_Å": 0.59, "other_bonds_since_the_reactants": "O97–Cu141 formed"}, {"state": "the leaving gas", "is": "a molecule of C₈H₁₈N₂", "lengths_Å": {"H101–N117": 1.01}, "stiff_vibrations_per_cm": [1342, 1360, 1506, 1664, 2942, 3050, 3578], "bonded_neighbours_Å": {"H101": "N117 1.01", "N117": "H101 1.01, C118 1.37, C115 1.46", "N120": "C118 1.28, C121 1.45"}, "bader_charges_e": {"H101": 0.44, "N117": -1.31, "N120": -1.31}, "homo_lumo_gap_eV": {"r²SCAN+rVV10": 4.91, "HSE06-D3(BJ)": 5.2}}]}, "structures": {"about": "Positions in Å of the reacting groups and the atoms that hold them, with the vacuum along +z. The slab is periodic in its plane, so two bonded atoms may be printed a cell apart. The minima and saddles are r²SCAN+rVV10's.", "the path's start": "Si73 4.88 7.48 12.36; Si81 5.06 12.18 12.76; O97 4.96 8.33 13.73; H101 4.57 8.00 14.58; O105 4.89 11.41 14.18; H109 4.93 10.44 14.15; Cu113 4.41 10.56 16.87; C114 2.74 5.86 15.31; C115 3.70 6.21 16.43; C116 3.06 5.98 17.79; N117 4.13 7.62 16.30; C118 5.39 7.96 16.69; C119 6.40 6.86 16.92; N120 5.72 9.23 16.80; C121 7.12 9.64 17.01; C122 7.41 10.94 16.27; C123 7.39 9.79 18.51; H124 2.37 4.83 15.43; H125 3.22 5.92 14.33; H126 1.87 6.53 15.30; H127 4.56 5.55 16.32; H128 3.75 6.25 18.60; H129 2.17 6.61 17.89; H130 2.77 4.94 17.92; H131 6.03 6.16 17.67; H132 6.56 6.29 16.00; H133 7.35 7.24 17.27; H134 7.80 8.90 16.59; H135 7.25 10.81 15.19; H136 8.44 11.24 16.43; H137 6.75 11.74 16.61; H138 6.71 10.53 18.94; H139 8.42 10.12 18.69; H140 7.23 8.85 19.04; Cu141 2.76 8.93 16.29; C142 4.45 13.07 18.63; C143 3.43 13.16 17.50; C144 3.99 13.92 16.30; N145 3.03 11.80 17.10; C146 1.77 11.52 16.82; C147 0.72 12.59 16.96; N148 1.44 10.29 16.34; C149 0.01 9.89 16.31; C150 -0.54 9.69 17.72; C151 -0.15 8.61 15.51; H152 4.74 14.07 18.96; H153 4.05 12.52 19.48; H154 5.36 12.55 18.28; H155 2.57 13.70 17.89; H156 3.26 14.00 15.50; H157 4.87 13.39 15.91; H158 4.30 14.93 16.59; H159 1.05 13.51 16.47; H160 0.55 12.83 18.01; H161 -0.23 12.30 16.52; H162 -0.58 10.65 15.80; H163 -0.49 10.60 18.32; H164 -1.58 9.36 17.68; H165 0.04 8.92 18.24; H166 0.31 7.76 16.03; H167 -1.21 8.39 15.36; H168 0.32 8.69 14.52", "the saddle": "Si73 4.87 7.62 12.31; Si81 5.03 12.01 12.72; O97 4.90 8.55 13.61; H101 4.47 8.09 15.06; O105 4.88 10.99 13.95; H109 4.90 9.74 13.71; Cu113 4.58 11.00 16.01; C114 2.94 6.12 15.39; C115 3.96 6.57 16.42; C116 3.41 6.49 17.83; N117 4.37 7.97 16.12; C118 5.67 8.41 16.56; C119 6.66 7.35 16.94; N120 5.90 9.67 16.50; C121 7.27 10.18 16.75; C122 7.53 11.41 15.90; C123 7.44 10.46 18.23; H124 2.58 5.12 15.64; H125 3.38 6.07 14.39; H126 2.09 6.79 15.35; H127 4.83 5.91 16.33; H128 4.11 6.88 18.57; H129 2.48 7.07 17.90; H130 3.18 5.45 18.10; H131 6.27 6.73 17.75; H132 6.84 6.69 16.08; H133 7.60 7.78 17.25; H134 8.00 9.42 16.42; H135 7.36 11.21 14.84; H136 8.56 11.75 16.03; H137 6.86 12.23 16.20; H138 6.69 11.19 18.56; H139 8.43 10.87 18.43; H140 7.31 9.56 18.84; Cu141 2.93 9.26 16.32; C142 4.40 13.62 18.12; C143 3.59 13.58 16.82; C144 4.39 14.14 15.65; N145 3.18 12.20 16.55; C146 1.93 11.82 16.72; C147 0.89 12.81 17.19; N148 1.58 10.54 16.42; C149 0.19 10.09 16.60; C150 -0.12 9.77 18.06; C151 -0.07 8.86 15.74; H152 4.73 14.64 18.34; H153 3.83 13.24 18.96; H154 5.30 13.00 18.01; H155 2.72 14.23 16.95; H156 3.79 14.13 14.73; H157 5.29 13.54 15.47; H158 4.70 15.17 15.85; H159 0.77 13.62 16.47; H160 1.22 13.27 18.13; H161 -0.08 12.36 17.36; H162 -0.50 10.87 16.24; H163 0.06 10.63 18.71; H164 -1.16 9.45 18.19; H165 0.54 8.96 18.40; H166 0.52 8.01 16.10; H167 -1.13 8.57 15.79; H168 0.18 9.03 14.69", "the path's end": "Si73 4.87 7.57 12.30; Si81 5.03 12.05 12.77; O97 4.95 8.42 13.68; H101 4.34 8.06 15.19; O105 4.88 11.06 13.99; H109 4.93 9.44 13.72; Cu113 4.46 11.05 15.96; C114 2.82 6.13 15.51; C115 3.79 6.61 16.57; C116 3.19 6.57 17.96; N117 4.21 8.01 16.24; C118 5.50 8.46 16.71; C119 6.47 7.42 17.17; N120 5.74 9.72 16.59; C121 7.12 10.22 16.85; C122 7.41 11.42 15.97; C123 7.24 10.56 18.33; H124 2.45 5.13 15.76; H125 3.30 6.07 14.52; H126 1.96 6.80 15.42; H127 4.67 5.95 16.53; H128 3.86 6.99 18.71; H129 2.26 7.15 17.98; H130 2.96 5.54 18.25; H131 6.04 6.80 17.96; H132 6.74 6.76 16.34; H133 7.39 7.87 17.56; H134 7.84 9.44 16.58; H135 7.26 11.18 14.92; H136 8.45 11.73 16.12; H137 6.76 12.27 16.22; H138 6.49 11.31 18.61; H139 8.23 10.98 18.54; H140 7.09 9.69 18.97; Cu141 2.80 9.32 16.36; C142 4.26 13.68 18.12; C143 3.48 13.64 16.80; C144 4.33 14.18 15.65; N145 3.07 12.26 16.52; C146 1.81 11.89 16.69; C147 0.77 12.90 17.14; N148 1.45 10.61 16.41; C149 0.06 10.16 16.57; C150 -0.28 9.88 18.03; C151 -0.19 8.91 15.73; H152 4.58 14.70 18.35; H153 3.65 13.30 18.94; H154 5.15 13.05 18.04; H155 2.61 14.29 16.89; H156 3.76 14.17 14.71; H157 5.23 13.57 15.50; H158 4.64 15.20 15.85; H159 0.70 13.72 16.43; H160 1.06 13.33 18.10; H161 -0.21 12.46 17.26; H162 -0.62 10.94 16.18; H163 -0.12 10.75 18.67; H164 -1.32 9.55 18.14; H165 0.37 9.08 18.40; H166 0.40 8.07 16.12; H167 -1.24 8.63 15.77; H168 0.08 9.06 14.68"}, "run_times": ["search for the step's paths with the learned potential PET-MAD and D3(BJ) (168 atoms): 7,842 s on 16 vCPUs (AMD EPYC).", "first guesses at the step's saddles with the learned potential PET-MAD and D3(BJ) (168 atoms): 494 s on 16 vCPUs (Intel Xeon).", "searches for saddles and their ends with a learned potential, and not DFT, 3 runs (168 atoms): 33 to 297 s each on one shared H100.", "relaxations with a learned potential, and not DFT, 2 runs (140 to 168 atoms): 69 to 78 s each on one shared H100.", "checks of the proposed structures with the learned potential PET-MAD and D3(BJ), 2 runs (168 atoms): 315 to 575 s each on 8 vCPUs (AMD EPYC).", "search for the lowest product with the learned potential PET-MAD and D3(BJ) (168 atoms): 1,011 s on 16 vCPUs (AMD EPYC).", "single points of a molecule or a capped cluster in HSE06-D3(BJ), ωB97M-V, r²SCAN+rVV10, in a triple-zeta basis, in PySCF, 2 runs (12 to 28 atoms): 51 to 190 s each on 8 vCPUs (AMD EPYC).", "single points of a molecule or a capped cluster in HSE06-D3(BJ), ωB97M-V, r²SCAN+rVV10, in a triple-zeta basis, in PySCF (56 atoms): 715 s on 32 vCPUs (AMD EPYC).", "single points of a molecule or a capped cluster in HSE06-D3(BJ), ωB97M-V, r²SCAN+rVV10, in a triple-zeta basis, in PySCF, in which at least one calculation stopped for want of memory, 3 runs (68 atoms): 249 to 259 s each on 32 vCPUs (AMD EPYC, Intel Xeon).", "single points of a molecule or a capped cluster in HSE06-D3(BJ), ωB97M-V, r²SCAN+rVV10, in a triple-zeta basis, in PySCF, in which at least one calculation stopped for want of memory, 3 runs (68 atoms): 434 to 450 s each on 60 vCPUs (AMD EPYC, Intel Xeon).", "single points of a molecule or a capped cluster in HSE06-D3(BJ), ωB97M-V, r²SCAN+rVV10, in a triple-zeta basis, in PySCF (40 atoms): 789 s on 16 vCPUs (AMD EPYC)."]}